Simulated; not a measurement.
{"formula": "TlCaP3O9", "space_group": "P-6c2", "property": "electric field gradients and quadrupole couplings", "method": {"name": "r²SCAN", "program": "dft", "known_error": "In our tests on 74 crystals, 83 quadrupole couplings of various elements lay typically 10% from the measured ones, and within 25% four times in five, though small ones can be far off."}, "notes": ["The gradients are for atoms at rest. Vzz is the tensor's principal value of largest size. A coupling is the size of eQVzz/h, for the isotope's tabulated quadrupole moment Q (Stone, IAEA, INDC(NDS)-0833, 2021). A site's number counts its element's sites in the structure's order.", "Spin–orbit coupling is left out, which can move the gradients at and beside Tl. In our tests it moved some heavy elements' by next to nothing, and Bi's in Bi₂Se₃ by over half.", "We haven't compared a gradient at Tl with measurement, so the known error doesn't cover it.", "The remaining notes are on the crystal's structure and ground state.", "The gap in r²SCAN is typically 20 to 30% too narrow, by our tests.", "With spin–orbit coupling a gap in r²SCAN is usually too narrow, so it needn't be nearer the real one than the gap without."], "caution": "Some of these results are doubtful; see the notes after them.", "structure": {"cell": {"a": 6.905, "c": 10.494}, "sites": [["Tl", "2a", 0, 0, 0], ["Ca", "2c", "1/3", "2/3", 0], ["P", "6k", 0.4437, 0.0642, 0.25], ["O", "6k", 0.4402, 0.2945, 0.25], ["O", "12l", 0.0542, 0.3971, 0.1283]], "relaxed_in": "r²SCAN", "starting_structure": "a guess, made by putting other elements into another crystal's structure, and relaxing or resizing it with learned potentials"}, "values": {"sites": {"Tl": {"Vzz_1e21_V_per_m2": 4.93, "asymmetry": 0.0}, "Ca": {"Vzz_1e21_V_per_m2": -0.73, "asymmetry": 0.0, "isotope": "43Ca", "quadrupole_coupling_size_MHz": 0.72, "highest_NQR_line_MHz": 0.154}, "P": {"Vzz_1e21_V_per_m2": -7.64, "asymmetry": 0.87}, "O1": {"Vzz_1e21_V_per_m2": 13.9, "asymmetry": 0.46, "Vzz_axis": "at right angles to c", "isotope": "17O", "quadrupole_coupling_size_MHz": 8.57, "highest_NQR_line_MHz": 2.48}, "O2": {"Vzz_1e21_V_per_m2": 8.32, "asymmetry": 0.33, "Vzz_axis": "towards a neighbouring P", "isotope": "17O", "quadrupole_coupling_size_MHz": 5.15, "highest_NQR_line_MHz": 1.51}}}, "ground_state": {"method": "r²SCAN", "program": "dft", "energy_above_hull_meV_per_atom": 0, "magnetic_order": "none"}, "notes_on_the_results": {"notes": ["By Löwdin's projections, O1's p orbital along the axis of Vzz holds 1.48 electrons, and the two across it 1.81 each on average; O2's p orbital along the axis of Vzz holds 1.56 electrons, and the two across it 1.76 each on average. These counts move charge from anions to cations, so they compare only between sites with like neighbours, and to about 0.03 electron. In our tests such counts followed large changes of a gradient, but not always those of about 10%.", "Where the asymmetry is near 1, Vzz's sign and axis say little."]}, "run_times": {"this_property": ["r²SCAN single point with electric field gradients (28 atoms, 144 k-points): 18 s on 4 vCPUs (AMD EPYC).", "r²SCAN single point (28 atoms, 144 k-points): 27 s on 4 vCPUs (AMD EPYC).", "Together these used 3.0 vCPU-minutes."]}}